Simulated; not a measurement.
{"formula": "Ce3ON2", "space_group": "Immm", "property": "relaxed structure and formation energy", "method": {"name": "r²SCAN", "program": "dft", "known_error": "On compounds other than oxides and halides in our tests, it missed measured formation enthalpies by 0.06 eV per atom and volumes by 1.6% on average. Its competing phases and elements may have used any of our builds. Put on one zero, their energies agreed within 0.13 meV per atom in nine of ten, but about one magnetic run in fifty ended in another state."}, "notes": ["A learned potential took the relaxation's first steps, and DFT finished it. No distortion of lower symmetry was looked for, except any that an order of spins or orbitals brings, so the crystal may be unstable against one.", "The hull is built from a list of measured and predicted phases of these elements, in the same method. Most of those were relaxed by a learned potential and then loosely by DFT, which in a few left the potential's cell as it was.", "The states at the Fermi level are averaged over about 0.1 eV.", "A label such as Ce1 counts that element's sites, in the structure's order.", "The formation energy is relative to fcc Ce, O₂ molecules and N₂ molecules.", "Our list of phases has no other structure of this formula, so none was compared.", "r²SCAN leaves the 4f electron of trivalent Ce at the Fermi level, which can make an insulator a metal. A partly filled 4f shell has several states in r²SCAN, and a calculation can end in one that is up to 0.1 eV per atom above the lowest.", "r²SCAN can give a metal moments that are too large, or that the real one lacks, and can choose the wrong order.", "The moment on Ce is the spin alone, without the orbital moment, which opposes the spin and is usually larger."], "structure": {"cell": {"a": 3.584, "b": 5.059, "c": 10.753}, "sites": [["Ce", "2a", 0, 0, 0], ["Ce", "4i", 0, 0, 0.3306], ["O", "2d", 0.5, 0, 0.5], ["N", "4j", 0.5, 0, 0.1682]], "relaxed_in": "r²SCAN", "before_relaxation": {"source": "a calculated one from the Alexandria database", "space_group": "Immm", "cell": {"a": 3.554, "b": 5.024, "c": 10.649}, "sites": [["Ce", "2a", 0, 0, 0], ["Ce", "4i", 0, 0, 0.3314], ["O", "2d", 0.5, 0, 0.5], ["N", "4j", 0.5, 0, 0.1679]]}}, "values": {"formation_energy_eV_per_atom": -2.207, "energy_above_hull_meV_per_atom": 0, "cohesive_energy_eV_per_atom": 6.26, "band_gap_eV": 0.0, "states_at_fermi_level_per_eV_per_atom": 0.45, "unenhanced_sommerfeld_coefficient_mJ_per_K2_per_mol_of_atoms": 1.07, "density_g_per_cm3": 7.91, "volume_Å3_per_atom": 16.25, "magnetic_order": "antiferromagnetic", "kind_of_order_is_decided_in_this_method": true, "net_moment_μB_per_formula_unit": 0.0, "dimensions_of_bonding": 3, "is_polar": false, "nearest_neighbours_Å": {"Ce–N": 2.5, "Ce–O": 2.53}, "neighbours": {"Ce1": "2 O at 2.53 Å and 4 N at 2.55 Å [CeO₂N₄ octahedron]", "Ce2": "4 N (2 at 2.50 and 2 at 2.53 Å) and 2 O at 2.56 Å [CeN₄O₂ octahedron]", "O": "6 Ce (2 at 2.53 and 4 at 2.56 Å)", "N": "6 Ce (2 at 2.50, 2 at 2.53 and 2 at 2.55 Å)"}, "shortest_distances_of_other_pairs_Å": {"Ce–Ce": 3.55}, "lowest_mixture_of_other_formulas": [{"formula": "Ce8O3N5", "space_group": "R-3m", "share_of_atoms": 0.667, "formation_energy_eV_per_atom": -2.269, "structure_is_by_analogy": true}, {"formula": "Ce4ON3", "space_group": "Cmmm", "share_of_atoms": 0.333, "formation_energy_eV_per_atom": -2.083, "structure_is_from": "Alexandria"}], "energy_above_that_mixture_meV_per_atom": 0}, "notes_on_the_results": {"notes": ["Through its 2 O and 4 N, each Ce shares edges with 12 Ce, and corners with 6 Ce (Ce–N/O–Ce 179 to 180°).", "The relaxed crystal is itself among the listed phases, one from Alexandria."]}, "run_times": {"relaxation_and_ground_state": ["The learned potential PET-MAD, first guess at the structure, which DFT may not use (6 atoms): 15 s on 4 vCPUs (Intel Xeon).", "r²SCAN single point (6 atoms, 120 k-points, spin-polarised): 55 s on 4 vCPUs (Intel Xeon).", "r²SCAN relaxation (6 atoms, 432 k-points, spin-polarised, 9 steps): 1.9 min on 16 vCPUs (Intel Xeon).", "r²SCAN single point, 11 runs: from 12 s (6 atoms, 320 k-points, light settings) to 55 s (6 atoms, 960 k-points, spin-polarised) on 4 vCPUs (Intel Xeon), summing to 5.2 min.", "r²SCAN single point, 7 runs (12 atoms, spin-polarised): from 5 s (216 k-points, light settings) to 26 s (480 k-points) on 16 vCPUs, summing to 77 s.", "r²SCAN relaxation (12 atoms, 480 k-points, spin-polarised, 4 steps): 14 s on 16 vCPUs (AMD EPYC).", "r²SCAN single point with band energies (12 atoms, 480 k-points, bands at 282 k-points, spin-polarised): 47 s on 16 vCPUs (Intel Xeon).", "Together these used 92 vCPU-minutes."]}}